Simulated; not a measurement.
{"formula": "Ga2TiO5", "space_group": "P2_1", "property": "spin–orbit splittings at the band edges", "method": {"name": "r²SCAN with spin–orbit coupling", "program": "dft", "known_error": "In our tests on 11 semiconductors with no atom heavier than tellurium, r²SCAN's split-off energies were typically 5% under the measured ones (in Carrier and Wei, arXiv:cond-mat/0403409), while its gaps are usually too narrow, and its spin splittings have had only one test against measurement (Sakano et al., arXiv:1205.3005)."}, "notes": ["The bands, and so the gap, were made self-consistent with spin–orbit coupling, with no atom moved.", "The remaining notes are on the crystal's structure and ground state.", "In a wide-gap oxide of Ti, V, Nb, Ta, Mo or W, the gap in r²SCAN is typically 0 to 15% below the measured edge of absorption, by our tests."], "values": {"r²SCAN_gap_without_the_coupling_eV": 3.59, "r²SCAN_gap_with_the_coupling_eV": 3.59, "valence_top_at": "Γ", "conduction_bottom_at": "Γ", "valence_spin_splitting_meV": 0, "valence_spin_splitting_coefficient_α_eV_Å": "under 0.05", "conduction_spin_splitting_meV": 0, "conduction_spin_splitting_coefficient_α_eV_Å": "under 0.05"}, "structure": {"cell": {"a": 5.217, "b": 9.892, "c": 7.319, "beta": 110.52}, "sites": [["Ga", "2a", 0.1212, 0, 0.4047], ["Ga", "2a", 0.223, 0.3113, 0.9298], ["Ga", "2a", 0.223, 0.6852, 0.9313], ["Ga", "2a", 0.2285, 0.6831, 0.4321], ["Ti", "2a", 0.1407, 0.9992, 0.9091], ["Ti", "2a", 0.2408, 0.3109, 0.4349], ["O", "2a", 0.0151, 0.4988, 0.3729], ["O", "2a", 0.0124, 0.5014, 0.8841], ["O", "2a", 0.1115, 0.683, 0.1555], ["O", "2a", 0.1316, 0.3336, 0.6558], ["O", "2a", 0.1237, 0.3224, 0.1577], ["O", "2a", 0.1131, 0.6744, 0.6511], ["O", "2a", 0.3988, 0.1346, 0.4788], ["O", "2a", 0.4067, 0.1308, 0.9737], ["O", "2a", 0.4027, 0.8662, 0.972], ["O", "2a", 0.4024, 0.865, 0.4802]], "relaxed_in": "r²SCAN", "starting_structure": "a calculated one from the Materials Project"}, "ground_state": {"method": "r²SCAN", "program": "dft", "energy_above_hull_meV_per_atom": 40, "magnetic_order": "none"}, "notes_on_the_results": {"notes": ["Without the coupling, neither edge is a threefold level that lies clear of the other bands, so no split-off energy is given.", "Spins at the valence edge: the band's two branches lie within 1 meV of each other. Near Γ they have no splitting that is linear in k, or one with a coefficient under 0.05 eV Å. The fit gives about 0.009, which is too small to be resolved here.", "Spins at the conduction edge: the band's two branches lie within 1 meV of each other. Near Γ they have no splitting that is linear in k, or one with a coefficient under 0.05 eV Å. The fit gives about 0.008, which is too small to be resolved here."]}, "run_times": {"this_property": ["r²SCAN+SOC single point with band energies (32 atoms, 36 k-points, with a search for the band edges over many further k-points): 2.2 min on 16 vCPUs (AMD EPYC)."]}}